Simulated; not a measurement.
{"step": "H2O2* → 2 OH*", "covered_by": "CH2CHCH2*, 3 in the cell, or 2.7 a nm²", "face": "Mo(110)", "about": "Part of a network of reactions for the thermal atomic layer deposition of Mo on itself. The slab was cut from the crystal at rev-vdW-DF2's lattice (a = 3.149 Å), and is 6.7 Å thick, with its lowest 50% of atoms held. In rev-vdW-DF2's tests of this slab with Cl, CO and an adatom, a finer k-mesh than the energies' moved an energy of adsorption by up to 0.03 eV (1.5%), a wider cell (where the site was the same) by 0.02 eV (0.8%), and more held layers by 0.02 eV (0.9%), where the percentages are of those energies' mean size. ", "method": "Plane-wave PAW DFT in our DFT code. rev-vdW-DF2 made the structures and vibrations, from starts that learned potentials proposed, and r²SCAN+rVV10, optB88-vdW and RPBE are single points on those structures. optB88-vdW is close kin to rev-vdW-DF2, so their agreement shows little. RPBE has no dispersion, so it binds large fragments too weakly, to the slab and to each other. A star marks what is adsorbed. Energies are electronic, with no zero-point energy unless they say so. PET-MAD ran with D3 dispersion. The slab is Mo64, with its lowest 32 atoms held, in a cell of 1.12 nm² by 22.5 Å, with a dipole correction. Its k-mesh is 2×2 shifted for structures and 3×3 for energies, which are extrapolated from a Gaussian smearing of 0.2 eV. Each energy had a search for lower electronic states. rev-vdW-DF2's also tested for a magnet, and the other methods have spin only where it found one. In a bond or a structure the slab's atoms are marked (s) and the layer's (l), and z is from the slab's highest atom under the layer alone. Atoms count as bonded within 1.22 times the sum of their covalent radii plus 0.1 Å, and hollows of different stacking aren't told apart. Wavenumbers are with the slab held still, so by the reduced mass the stretch of a bond to one of its atoms is too low, by up to about half where that atom is much the lighter. The layer is held still too, so the stretch of a heavy atom's bond to one of its light atoms can be several times too low. The layer's copies are spectators, and whatever the equation names is added to them. Every structure has that same count, which stay whole on the slab but are arranged anew, and its energy is taken against the layer alone, as its own search arranged it, which needn't be the lowest way. What is added can squeeze the spectators into the rest of a small cell, which can cost more than on a wide face at this coverage. Only a metal atom that is added, bare or in a complex, may bond to spectators, and not if one of its ligands is their like. Any other bond to one counts as another species, and so as another step. Whether such a layer would form, or last at a process's temperature, isn't tested here. Each reactant and product is at its lowest found, in a cell of its own with the whole layer.", "the_layer_alone_in_rev-vdW-DF2": {"copies_by_their_bonds": {"C to 1 Mo; C to 2 Mo; C to 3 Mo; H to 1 Mo (×2)": 2, "C to 1 Mo; C to 3 Mo (×2); H to 1 Mo (×2)": 1}}, "search": "The learned potential PET-MAD began 18 scans and 40 guesses with the bonds half made, tried tops in 112 further arrangements of the spectators, and refined the lowest. DFT tried 4 of its lowest paths, and a lower one may exist. Moves between sites, of the spectators too, are taken to be faster than the step.", "known_errors": ["Against 15 barriers of small molecules on Ru, Rh, Ir and NiAl, derived from measurements (three are those of functionals that match molecular beams, one of them RPBE), the mean absolute error was 0.41 eV (46% of the mean size) in rev-vdW-DF2, 0.50 (55%) in r²SCAN+rVV10, 0.35 (39%) in optB88-vdW and 0.16 (18%) in RPBE. On average rev-vdW-DF2 put the 7 from the gas 0.56 eV (77%) too low, the 5 splittings on the surface 0.29 eV (31%) too low and the 3 recombinations 0.28 eV (22%) too high. In rev-vdW-DF2, 29 differences between them of over 0.2 eV (0.87 on average) were 58% off, and 86% had the right sign. So rev-vdW-DF2 missed our pass mark (0.2 eV and 25%, with differences under 50% off and 85% right in sign). RPBE met it. Trends between faces are barely tested. No measured case had a halogen, a precursor or a large ligand, or was on Mo or a silicide.", "That check is of clean faces. Among spectators only two values were checked, water's binding among O on Ru and CO's barrier to burning among O on Rh (with 0.44 of a layer, against the measured 0.5), and the mean absolute error was 0.18 eV (20% of the mean size) in rev-vdW-DF2, 0.33 (37%) in r²SCAN+rVV10, 0.18 (21%) in optB88-vdW and 0.27 (30%) in RPBE. These are too few for a pass.", "A lower arrangement may exist. A fragment that is no step's reactant has seldom had such a start.", "Of 161 random states and tops on covered faces, a search twice as long from another seed found one lower by over 0.1 eV for 29 (18%), by 1.12 eV at most, and only a higher one for 25. It found one for 1 of the 2 that had none.", "In 14 random cases with no spin in the narrower cells, VASP's r²SCAN+rVV10 gave the saddles' heights over their two ends within 0.008 eV of this program's on average (1.0% of their mean size), and 0.04 eV at worst."], "outcome": "On the lowest proposed path DFT found no saddle, and its start relaxed straight to the products. The top is no stationary point: DFT relaxed it with its reacting coordinates held where PET-MAD's path was highest, and with springs on any other bond within the adsorbate that was about to part.", "top_above_the_free_molecule_eV": {"covered": {"rev-vdW-DF2": -0.73, "r²SCAN+rVV10": -0.76, "optB88-vdW": -0.81, "RPBE": -0.11, "range": "0.70 eV, 116% of their mean size (0.08 eV without RPBE)", "signs": "agree"}}, "top_above_the_products_eV": {"covered": {"rev-vdW-DF2": 5.14, "r²SCAN+rVV10": 5.59, "optB88-vdW": 5.18, "RPBE": 4.75, "range": "0.84 eV, 16% of their mean size (0.45 eV without RPBE)"}}, "rates": {"about": "By transition-state theory, at kT/h over the highest in free energy of the top and the two sides, with no tunnelling, diffusion or count of equivalent paths. Where two fragments meet, a constant is per site, and is to be multiplied by both coverages. The adsorbate's atoms vibrate harmonically on a rigid slab, with imaginary modes and those under 50 cm⁻¹ raised to that, which understates the entropy of what is loosely bound. They leave out the layer's own vibrations and the entropy of its arrangements. The reactants apart have no energy here, so no rise to them is counted.", "°C": [200, 300, 400], "backward": {"rev-vdW-DF2_zero_point_change_to_the_top_eV": -0.04, "rev-vdW-DF2_prefactor_over_the_top_at_300_°C_per_s": "3.0e+14", "log10_rate_constant_per_s": {"rev-vdW-DF2": [-40.0, -30.4, -23.7], "r²SCAN+rVV10": [-44.8, -34.4, -27.1], "optB88-vdW": [-40.3, -30.7, -23.9], "RPBE": [-35.7, -26.9, -20.7], "range": [9.1, 7.5, 6.4], "range_without_RPBE": [4.8, 4.0, 3.4]}}}, "in_rev-vdW-DF2": {"apart": {"OH*": "O to 3 Mo"}, "along_the_path": {"top": {"eV_against_the_top_on_the_structures_mesh": 0.0, "parting_O1–O3_Å": 1.57, "bonded": "O to 1 Mo"}, "after": {"eV_against_the_top_on_the_structures_mesh": -4.27, "parting_O1–O3_Å": 2.71, "bonded": "O to 1 Mo (×2)"}}, "at_the_top": {"bonds_to_the_slab_Å": {"O1–Mo(s)": [2.2]}, "own_bonds_Å": {"O1–H2": 0.98, "O1–O3": 1.57, "O3–H4": 1.0}, "bader_charge_e": -0.31, "bader_charges_e": {"O1": -0.72, "H2": 0.56, "O3": -0.64, "H4": 0.48}, "work_function_eV": {"the_layer_alone": 3.64, "with_it": 3.87}, "wavenumbers_cm-1": "369i 110i 44i 97 151 332 414 469 991 1248 3197 3515", "to_the_nearest_spectators_Å": ["H4–H(l) 2.41", "O3–H(l) 2.61", "O1–H(l) 3.06"], "structure_Å": "O1 0.00 0.00 2.14; H2 0.17 -0.93 2.42; O3 -1.32 0.28 2.96; H4 -1.80 0.75 2.23; Mo(s) -0.16 -0.17 -0.05; H(l) -0.59 2.80 1.89; H(l) -2.23 -2.17 2.81; H(l) 3.04 0.31 2.02"}}, "notes": ["H2O2* has no energy on this layer, as no state was found in which both stay whole, with no bond between them that would count as another species.", "On the clean face's lowest proposed path DFT found no saddle, as it only falls towards the products, so there is no top to compare."], "run_times": ["a search for a fragment's layers with the learned potential PET-MAD (128 atoms): 2,305 s on 16 vCPUs (AMD EPYC).", "anneals by molecular dynamics, and relaxations with a learned potential, and not DFT (88 atoms): 115 s on one shared H100.", "relaxations with a learned potential, and not DFT (88 atoms): 1 s on one shared H100.", "rev-vdW-DF2 relaxation of a slab in our DFT code, 4 runs (88 atoms): 65 to 91 s each on 16 vCPUs (AMD EPYC).", "rev-vdW-DF2 single point on a slab in our DFT code, with a search for lower electronic states, 4 runs (88 to 92 atoms): 32 to 630 s each on 16 vCPUs (AMD EPYC, Intel Xeon).", "a search for a fragment's poses with the learned potential PET-MAD (68 atoms): 184 s on 16 vCPUs (AMD EPYC).", "a search for a step's saddles with the learned potential PET-MAD, 2 runs (68 to 92 atoms): 1,195 to 3,169 s each on 16 vCPUs (AMD EPYC).", "a search for a fragment's poses among spectators with the learned potential PET-MAD (92 atoms): 551 s on 16 vCPUs (Intel Xeon).", "rev-vdW-DF2 search for a saddle and its ends in our DFT code, with the learned potential PET-MAD choosing the steps (92 atoms): 978 s on 16 vCPUs (AMD EPYC).", "r²SCAN+rVV10 single point on a slab in our DFT code, with a search for lower electronic states, 2 runs (88 to 92 atoms): 117 to 154 s each on 16 vCPUs (AMD EPYC).", "optB88-vdW single point on a slab in our DFT code, with a search for lower electronic states, 2 runs (88 to 92 atoms): 44 to 47 s each on 16 vCPUs (AMD EPYC).", "RPBE single point on a slab in our DFT code, with a search for lower electronic states, 2 runs (88 to 92 atoms): 41 to 48 s each on 16 vCPUs (AMD EPYC).", "rev-vdW-DF2 force constants of an adsorbate by finite differences in our DFT code (92 atoms): 415 s on 16 vCPUs (AMD EPYC)."]}